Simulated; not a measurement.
{"formula": "Na3NpV2Se6", "space_group": "C2/m", "property": "electric field gradients and quadrupole couplings", "method": {"name": "r²SCAN", "program": "dft", "known_error": "In our tests on 74 crystals, none a known magnet or with a U, 83 quadrupole couplings lay typically 10% from the measured ones, but small ones can be far off, and in four salts with nearly degenerate d orbitals Fe's Mössbauer splittings were mostly 1.6 to 3 times too large."}, "notes": ["The gradients are for atoms at rest. Vzz is the tensor's principal value of largest size. A coupling is the size of eQVzz/h, for the isotope's tabulated quadrupole moment Q (Stone, IAEA, INDC(NDS)-0833, 2021). A site's number counts its element's sites in the structure's order.", "Spin–orbit coupling is left out, which can move the gradients at and beside Np. In our tests it moved some heavy elements' by next to nothing, and Bi's in Bi₂Se₃ by over half.", "The gradients are those of the magnetic state, whose order, uneven filling of the orbitals or slight distortion can give a site a gradient or an asymmetry that the structure's symmetry forbids. Where it makes a site's atoms differ, the largest is given. An NQR line leaves out the hyperfine field of that order, which would split it.", "The remaining notes are on the crystal's structure and ground state.", "A partly filled 5f shell has several states in r²SCAN, and a calculation can end in one that is up to 0.1 eV per atom above the lowest, with another gap and another ranking of the magnetic orders.", "The ground state's moments on neptunium are the spins alone, without the orbital moments that spin–orbit coupling brings. The real moments on neptunium, and their order, may be quite different, or they may vanish.", "Without a U, r²SCAN can turn an insulating sulfide or selenide with moments into a metal, as r²SCAN did GaV₄S₈ in our tests, though most such metals had no gap in HSE06 either.", "r²SCAN can give a metal moments that are too large, or that the real one lacks, and can choose the wrong order."], "caution": "Some of these results are doubtful; see the notes after them.", "structure": {"cell": {"a": 6.774, "b": 11.74, "c": 7.241, "beta": 108.33}, "sites": [["Na", "2a", 0, 0, 0], ["Na", "4g", 0, 0.3378, 0], ["Np", "2d", 0, 0.5, 0.5], ["V", "4h", 0, 0.1675, 0.5], ["Se", "4i", 0.2178, 0, 0.7152], ["Se", "8j", 0.2505, 0.1769, 0.2838]], "relaxed_in": "r²SCAN", "starting_structure": "a calculated one from the Alexandria database"}, "values": {"sites": {"Na1": {"Vzz_1e21_V_per_m2": -0.56, "asymmetry": 0.1, "Vzz_axis": "at 12° to its shortest bond (to Se)", "isotope": "23Na", "quadrupole_coupling_size_MHz": 1.41, "highest_NQR_line_MHz": 0.704}, "Na2": {"Vzz_1e21_V_per_m2": -0.35, "asymmetry": 0.78, "Vzz_axis": "at 41° to its shortest bond (to Se)", "isotope": "23Na", "quadrupole_coupling_size_MHz": 0.891, "highest_NQR_line_MHz": 0.489}, "Np": {"Vzz_1e21_V_per_m2": null}, "V": {"Vzz_1e21_V_per_m2": 2.24, "asymmetry": 0.45, "isotope": "51V", "quadrupole_coupling_size_MHz": 2.81, "highest_NQR_line_MHz": 0.59}, "Se1": {"Vzz_1e21_V_per_m2": -5.53, "asymmetry": 0.15}, "Se2": {"Vzz_1e21_V_per_m2": -5.68, "asymmetry": 0.16}}}, "ground_state": {"method": "r²SCAN", "program": "dft", "energy_above_hull_meV_per_atom": 0, "magnetic_order": "ferromagnetic", "kind_of_order_is_decided_in_this_method": false}, "notes_on_the_results": {"notes": ["In 10²¹ V/m², Vzz comes out as +10.8 (asymmetry 0.06) at Np. That isn't given as a value, since the f shell may be partly filled, and this calculation can't be relied on for which of its orbitals are filled.", "At V, Se1 and Se2, a coarser mesh of k-points may change the gradient by up to a quarter, or by 0.04 × 10²¹ V/m² where it is small.", "The remaining notes are on the crystal's structure and ground state.", "The magnetic order is undecided, since the lowest states are too close to rank with confidence.", "The ground state's Fermi level lies about 0.1 eV below a gap of about 0.6 eV, with 1 hole between them for every 12 atoms. r²SCAN puts the filled 5f levels of neptunium too high and the empty ones too low, which can close a gap, and then makes its magnetic order unreliable."]}, "run_times": {"this_property": ["r²SCAN single point with electric field gradients, 2 runs (12 atoms, spin-polarised): 1.7 min (360 k-points) and 3.4 min (800 k-points) on 16 vCPUs (Intel Xeon)."]}}